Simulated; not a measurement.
{"formula": "K3La2NpS6", "space_group": "C2/m", "property": "orbital make-up of the electronic states", "method": {"name": "r²SCAN+rVV10, with Löwdin's projections of the states", "program": "our DFT code", "known_error": "In our tests on 61 crystals, our DFT code and VASP agreed within 0.05 eV on a centre and 1 point on a share nine times in ten, but another choice of orbitals often changes a share by 10 to 60% of itself, and typically moves a centre by 0.1 eV, or by 0.3 for an early metal's d and 0.7 for a metal's p."}, "notes": ["Our DFT code projects the states on free atoms' orbitals, made orthogonal by Löwdin's method, and our own script averages over energy, so counts and shares are approximate.", "A shell's centre is the mean energy of the middle 80% of its filled states, over all its element's atoms, and its marks are the means around their 10% and 90% points. Its count includes its share of the bonds, so a formally empty shell has one too.", "Energies are from the valence-band top, and states are counted down to −12 eV, or −17 for K 3p, La 5d, Np 6d and S 3p. A shell may have gaps between its marks, so its centre is a mean and needn't be a level. Weight in a distant band can pull a mark far out, and the centre too.", "In reality the 5f states of Np are much changed by spin–orbit coupling and by correlation, which are left out, so their figures are only a rough guide.", "The shares of the highest filled and the lowest empty state are means over any states that are degenerate with them. Those within 0.3 eV can differ, since a flatter band nearby can outweigh that state.", "The rest of the states lies in shells that aren't named, such as most elements' outer s, or in no orbital, as between the atoms. Most metals' empty p shells aren't projected on, so their neighbours' counts and shares take in part of that weight.", "The d shells of La and Np are wide enough to take in part of the neighbours' states, so their weight in the filled states can be too high.", "The f shell of La is empty in the free atom, so its count is mixed in from other states, and its weight in the filled states depends much on the projection.", "r²SCAN puts the empty f levels of La too low, so their share of the lowest empty states can be too high.", "The remaining notes are on the crystal's structure and ground state.", "A partly filled 5f shell has several states in r²SCAN, and a calculation can end in one that is up to 0.1 eV per atom above the lowest, with another gap and another ranking of the magnetic orders.", "The ground state's moments on neptunium are the spins alone, without the orbital moments that spin–orbit coupling brings. The real moments on neptunium, and their order, may be quite different, or they may vanish.", "r²SCAN puts the filled 5f levels of neptunium too high and the empty ones too low, so the real gap may be much wider than r²SCAN's.", "r²SCAN+rVV10 can choose the wrong magnetic order, or give one to a crystal that really has none."], "values": {"filled_shells": {"K 3p": {"electrons_per_atom": 6.0, "centre_eV": -14.03, "lower_mark_eV": -14.2, "upper_mark_eV": -13.8}, "La 5d": {"electrons_per_atom": 1.7, "centre_eV": null, "lower_mark_eV": null, "upper_mark_eV": -2.2}, "La 4f": {"electrons_per_atom": 0.2, "centre_eV": -2.19, "lower_mark_eV": -3.8, "upper_mark_eV": -1.3}, "Np 6d": {"electrons_per_atom": 1.9, "centre_eV": null, "lower_mark_eV": null, "upper_mark_eV": -2.5}, "Np 5f": {"electrons_per_atom": 4.2, "centre_eV": -0.25, "lower_mark_eV": -1.9, "upper_mark_eV": 0.0}, "S 3p": {"electrons_per_atom": 4.9, "centre_eV": -2.65, "lower_mark_eV": -3.5, "upper_mark_eV": -1.9}}, "shares_within_0.3_eV_of_the_valence_band_top_percent": {"Np 5f": 88, "S 3p": 7, "La 5d": 3, "La 4f": 1, "the rest": 1}, "shares_within_0.3_eV_of_the_conduction_band_bottom_percent": {"La 5d": 50, "Np 6d": 20, "S 3p": 8, "Np 5f": 3, "La 4f": 3, "the rest": 16}, "shares_of_the_highest_filled_state_percent": {"Np 5f": 81, "S 3p": 14, "La 5d": 2, "La 4f": 2, "the rest": 2}, "shares_of_the_lowest_empty_state_percent": {"La 5d": 53, "Np 6d": 22, "S 3p": 8, "the rest": 17}}, "structure": {"cell": {"a": 7.33, "b": 12.698, "c": 7.653, "beta": 108.62}, "sites": [["K", "2a", 0, 0, 0], ["K", "4g", 0, 0.3325, 0], ["La", "4h", 0, 0.1665, 0.5], ["Np", "2d", 0, 0.5, 0.5], ["S", "4i", 0.243, 0, 0.7104], ["S", "8j", 0.2338, 0.3364, 0.7105]], "relaxed_in": "r²SCAN+rVV10", "starting_structure": "a calculated one from the Alexandria database"}, "ground_state": {"method": "r²SCAN+rVV10", "program": "our DFT code", "energy_above_hull_meV_per_atom": null, "magnetic_order": "antiferromagnetic"}, "notes_on_the_results": {"notes": ["Part of La 5d lies far down, among the s bands, which pull its lower mark down to −12.2 eV, and can pull its centre too, which comes out at −3.93 eV, so neither is given as a value.", "Part of Np 6d lies far down, among the s bands, which pull its lower mark down to −12.3 eV, and can pull its centre too, which comes out at −4.40 eV, so neither is given as a value.", "The highest energy at which K 3p holds most of the states is −13.93 eV, and the next band begins 1.05 eV above that.", "The remaining notes are on the crystal's structure and ground state.", "The spins lie 7.3 Å or more apart and hardly couple, so they would be paramagnetic at all but the lowest temperatures.", "The gap can differ in other magnetic orders that lie close in energy.", "The f electrons can settle in several states here, and a plain start needn't reach the lowest. So after a first relaxation and search of the magnetic orders, our DFT code searched for it, on coarse settings and with no symmetry imposed. The r²SCAN+rVV10 structure and order were then found again, starting from that search's orbitals. A lower state may still exist, as in a larger cell. The crystal isn't compared with competing phases, since their orbitals weren't searched in that way. The ground state wasn't run with spin–orbit coupling."]}, "run_times": {"this_property": ["Our DFT code, r²SCAN+rVV10 single point with density of states (24 atoms, 48 k-points, 320-point k-mesh for the density of states, spin-polarised): 30 min on 16 vCPUs (Intel Xeon)."]}}